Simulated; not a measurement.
{"formula": "Ta3Sn", "space_group": "P4/mmm", "property": "electric field gradients and quadrupole couplings", "method": {"name": "r²SCAN", "program": "dft", "known_error": "In our tests on 74 crystals, 83 quadrupole couplings of various elements lay typically 10% from the measured ones, and within 25% four times in five, though small ones can be far off."}, "notes": ["The gradients are for atoms at rest. Vzz is the tensor's principal value of largest size. A coupling is the size of eQVzz/h, for the isotope's tabulated quadrupole moment Q (Stone, IAEA, INDC(NDS)-0833, 2021). A site's number counts its element's sites in the structure's order.", "Spin–orbit coupling is left out, which can move the gradients at and beside Ta and Sn. In our tests it moved some heavy elements' by next to nothing, and Bi's in Bi₂Se₃ by over half.", "The remaining notes are on the crystal's structure and ground state.", "r²SCAN puts grey tin, the reference for Sn, about 0.1 eV per atom too far below white tin, the metal (against the real difference in Mehl et al., arXiv:2010.07168). So a metal's formation energy can be about 0.1 eV too high for each Sn atom, as our fit to measured intermetallics also finds, with a wide scatter. That changes its energy above the hull only where elemental Sn is a competing phase."], "caution": "Some of these results are doubtful; see the notes after them.", "values": {"sites": {"Ta1": {"Vzz_1e21_V_per_m2": -19.2, "asymmetry": 0.0, "Vzz_axis": "along c", "isotope": "181Ta", "quadrupole_coupling_size_MHz": 1470, "highest_NQR_line_MHz": 315}, "Ta2": {"Vzz_1e21_V_per_m2": -34.6, "asymmetry": 0.21, "Vzz_axis": "at right angles to c", "isotope": "181Ta", "quadrupole_coupling_size_MHz": 2649, "highest_NQR_line_MHz": 565}, "Sn": {"Vzz_1e21_V_per_m2": null}}}, "structure": {"cell": {"a": 4.444, "c": 3.753}, "sites": [["Ta", "1a", 0, 0, 0], ["Ta", "2e", 0, 0.5, 0.5], ["Sn", "1c", 0.5, 0.5, 0]], "relaxed_in": "r²SCAN", "starting_structure": "a calculated one from the Alexandria database"}, "ground_state": {"method": "r²SCAN", "program": "dft", "energy_above_hull_meV_per_atom": 59, "magnetic_order": "none"}, "notes_on_the_results": {"notes": ["In 10²¹ V/m², Vzz comes out as −0.16 (asymmetry 0.00) at Sn. That isn't given as a value, since it changes much with the k-points.", "By Löwdin's projections, Ta1's d orbitals hold 4.15 electrons, and dxy + dx²−y² − (dxz + dyz)/2 − dz² is −0.05, with z along the axis of Vzz; Ta2's d orbitals hold 4.16 electrons, and dxy + dx²−y² − (dxz + dyz)/2 − dz² is −0.17, with z along the axis of Vzz. These counts move charge from anions to cations, so they compare only between sites with like neighbours, and to about 0.03 electron. A positive imbalance makes Vzz more positive, but uneven p orbitals, which aren't counted, often outweigh it.", "The remaining notes are on the crystal's structure and ground state.", "Another structure of this formula, a measured one (COD 4123983) in space group Pm-3n, lies 59 meV per atom below the crystal."]}, "run_times": {"this_property": ["r²SCAN single point with electric field gradients (4 atoms, 13,608 k-points): 26 s on 16 vCPUs (Intel Xeon).", "r²SCAN single point with electric field gradients (4 atoms, 5,070 k-points): 34 s on 4 vCPUs (Intel Xeon).", "r²SCAN single point (4 atoms, 2,816 k-points): 21 s on 4 vCPUs (Intel Xeon).", "Together these used 11 vCPU-minutes."]}}